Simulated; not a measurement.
{"formula": "ZnC6H2O4N2·2H2O", "space_group": "P-1", "property": "phonon spectrum", "method": {"name": "harmonic phonons by finite displacements in r²SCAN+rVV10", "program": "The DFT code for the forces and phonopy 4.13 for the dynamical matrices, with our own scripts for the force constants, their interpolation and the sums", "known_error": "In our tests of r²SCAN on insulators without moments, the highest optical frequency at Γ, without any longitudinal shift, was typically 1.3% from the measured one (91 crystals) and the entropy at 298 K 1.2% (62), with nine in ten within about 6 and 4%, but one soft polar mode was 30% too low. Those tests had phonopy's usual interpolation, and not this one, which hasn't been tested against measurement. It's least sure for the softest sound waves, which it can make too stiff or too soft, and so for the displacements, above all in layers, chains or molecules."}, "notes": ["The force constants are from frozen waves at 8 distinct wavevectors, on a superlattice that is at least 9 Å across.", "The LO–TO splitting is from Born charges and ε∞ found by perturbation theory with r²SCAN.", "The optical frequencies at Γ are without the shift of the longitudinal modes.", "The sums over the modes are given whether or not the crystal survives to each temperature, and leave out anharmonicity and thermal expansion.", "An instability between the calculated wavevectors could be missed, as could a weak one to a uniform strain.", "The Debye temperature is that of a Debye spectrum with the same mean frequency, and can lie far from the usual one, which rests on the sound waves.", "Wavevectors q are in the reciprocal axes of the conventional cell.", "The remaining notes are on the crystal's structure and ground state.", "The gap in r²SCAN+rVV10 is typically 20 to 30% too narrow, by our tests."], "caution": "Some of these results are doubtful; see the notes after them.", "structure": {"cell": {"a": 4.973, "b": 6.392, "c": 7.007, "alpha": 100.38, "beta": 102.99, "gamma": 112.57}, "sites": [["Zn", "1a", 0, 0, 0], ["C", "2i", 0.0938, 0.8758, 0.3796], ["C", "2i", 0.1058, 0.8575, 0.576], ["C", "2i", 0.2151, 0.7454, 0.247], ["O", "2i", 0.1916, 0.7724, 0.0697], ["O", "2i", 0.3351, 0.6288, 0.3233], ["O", "2i", 0.4365, 0.287, 0.1323], ["N", "2i", 0.0132, 0.9832, 0.695], ["H", "2i", 0.1978, 0.7459, 0.6371], ["H", "2i", 0.4274, 0.436, 0.1912], ["H", "2i", 0.4182, 0.6934, 0.9452]], "relaxed_in": "r²SCAN+rVV10", "starting_structure": "a measured one from the Crystallography Open Database"}, "values": {"has_imaginary_modes": false, "highest_frequency_cm-1": 3450, "optical_frequencies_at_gamma_cm-1": [103, 122, 139, 147, 155, 156, 178, 180, 184, 208, 235, 236, 276, 286, 289, 292, 338, 349, 408, 412, 492, 530, 552, 579, 684, 695, 702, 715, 718, 735, 775, 797, 831, 842, 897, 933, 936, 965, 986, 1076, 1182, 1218, 1281, 1314, 1341, 1399, 1403, 1502, 1516, 1560, 1572, 1614, 1657, 1670, 3187, 3188, 3229, 3229, 3379, 3390], "highest_longitudinal_frequency_at_gamma_cm-1": 3450, "frequencies_at_zone_boundary_cm-1": {"q = (0, 0, 1/2)": [35, 70, 77, 110, 122, 149, 150, 155, 170, 179, 180, 190, 200, 215, 229, 259, 286, 289, 316, 325, 354, 408, 410, 493, 524, 555, 586, 692, 701, 702, 713, 730, 736, 773, 792, 842, 860, 884, 931, 943, 965, 986, 1081, 1184, 1216, 1283, 1316, 1352, 1408, 1410, 1504, 1517, 1561, 1571, 1624, 1641, 1693, 3187, 3188, 3230, 3233, 3379, 3409], "q = (0, 1/2, 0)": [39, 51, 91, 104, 117, 129, 142, 146, 168, 168, 182, 190, 203, 220, 246, 250, 281, 296, 303, 352, 355, 414, 414, 494, 530, 553, 579, 677, 697, 702, 718, 732, 734, 777, 779, 842, 860, 887, 933, 938, 969, 981, 1076, 1182, 1221, 1282, 1314, 1345, 1398, 1403, 1504, 1518, 1562, 1571, 1622, 1642, 1698, 3187, 3192, 3227, 3269, 3383, 3392], "q = (0, 1/2, 1/2)": [55, 72, 75, 89, 127, 129, 150, 155, 170, 177, 183, 188, 202, 221, 250, 257, 282, 283, 314, 325, 360, 405, 414, 492, 527, 555, 583, 690, 695, 698, 713, 724, 757, 777, 787, 831, 840, 901, 936, 937, 969, 980, 1078, 1184, 1216, 1282, 1317, 1345, 1400, 1403, 1505, 1519, 1562, 1571, 1612, 1650, 1702, 3186, 3193, 3235, 3238, 3386, 3388], "q = (1/2, 0, 0)": [58, 66, 101, 104, 111, 114, 137, 148, 165, 170, 189, 202, 221, 236, 237, 246, 282, 283, 313, 349, 350, 404, 407, 495, 534, 553, 579, 690, 700, 709, 713, 733, 742, 774, 780, 845, 858, 889, 927, 938, 964, 987, 1076, 1182, 1220, 1283, 1316, 1342, 1396, 1402, 1503, 1520, 1562, 1575, 1619, 1652, 1666, 3188, 3190, 3230, 3232, 3383, 3416], "q = (1/2, 1/2, 1/2)": [61, 78, 102, 104, 114, 130, 144, 151, 164, 166, 181, 199, 205, 214, 232, 265, 272, 283, 326, 332, 357, 403, 406, 493, 523, 555, 584, 684, 696, 704, 732, 735, 746, 776, 777, 842, 857, 886, 923, 940, 968, 980, 1077, 1185, 1218, 1284, 1318, 1342, 1400, 1400, 1504, 1523, 1563, 1578, 1621, 1653, 1676, 3189, 3189, 3233, 3237, 3393, 3404], "q = (1/2, 1/2, 0)": [63, 70, 84, 87, 111, 132, 135, 142, 162, 162, 172, 205, 222, 224, 236, 265, 278, 302, 313, 343, 350, 404, 406, 495, 527, 553, 579, 690, 697, 706, 714, 720, 746, 784, 801, 835, 840, 899, 928, 936, 968, 980, 1075, 1182, 1221, 1284, 1316, 1344, 1395, 1403, 1502, 1521, 1562, 1580, 1620, 1659, 1678, 3188, 3190, 3235, 3237, 3396, 3400], "q = (1/2, 0, 1/2)": [64, 72, 86, 95, 104, 129, 148, 153, 166, 170, 191, 199, 217, 225, 242, 258, 273, 279, 321, 322, 355, 406, 407, 493, 527, 555, 584, 691, 702, 709, 718, 724, 738, 780, 789, 833, 842, 900, 925, 937, 965, 986, 1078, 1185, 1216, 1285, 1318, 1344, 1402, 1402, 1502, 1517, 1562, 1578, 1619, 1660, 1660, 3187, 3190, 3229, 3235, 3385, 3414]}, "dispersion_cm-1": {"(ζ, 0, 0)": {"ζ = 0": [0, 0, 0, 105, 122, 139, 148, 155, 157, 180, 184, 195, 208, 235, 237, 277, 286, 289, 303, 338, 358, 410, 412, 495, 533, 553, 579, 684, 702, 715, 718, 720, 735, 779, 797, 839, 842, 897, 933, 936, 966, 985, 1076, 1182, 1219, 1282, 1314, 1342, 1400, 1403, 1502, 1522, 1560, 1572, 1614, 1657, 1674, 3187, 3189, 3229, 3229, 3379, 3411], "ζ = 1/4*": [38, 44, 70, 101, 120, 131, 147, 154, 157, 172, 186, 193, 222, 229, 243, 265, 280, 286, 313, 338, 353, 409, 410, 496, 534, 553, 578, 687, 703, 707, 716, 729, 737, 776, 789, 842, 848, 894, 929, 937, 966, 985, 1076, 1182, 1220, 1282, 1315, 1343, 1396, 1403, 1502, 1521, 1561, 1574, 1616, 1657, 1669, 3188, 3189, 3229, 3231, 3381, 3413], "ζ = 1/2": [58, 66, 101, 104, 111, 114, 137, 148, 165, 170, 189, 202, 221, 236, 237, 246, 282, 283, 313, 349, 350, 404, 407, 495, 534, 553, 579, 690, 700, 709, 713, 733, 742, 774, 780, 845, 858, 889, 927, 938, 964, 987, 1076, 1182, 1220, 1283, 1316, 1342, 1396, 1402, 1503, 1520, 1562, 1575, 1619, 1652, 1666, 3188, 3190, 3230, 3232, 3383, 3416]}, "(0, ζ, 0)": {"ζ = 0": [0, 0, 0, 106, 122, 139, 147, 155, 165, 180, 180, 186, 208, 235, 244, 276, 286, 289, 296, 338, 358, 408, 412, 496, 534, 553, 579, 684, 695, 702, 715, 718, 740, 777, 797, 839, 842, 897, 933, 936, 965, 985, 1077, 1182, 1219, 1282, 1314, 1344, 1401, 1403, 1502, 1516, 1560, 1572, 1614, 1657, 1688, 3187, 3190, 3229, 3269, 3379, 3396], "ζ = 1/4*": [27, 35, 67, 98, 122, 135, 140, 160, 161, 177, 182, 189, 205, 219, 249, 267, 281, 293, 301, 341, 360, 410, 414, 495, 532, 553, 579, 680, 697, 702, 717, 719, 743, 776, 787, 841, 851, 893, 933, 937, 968, 983, 1076, 1182, 1220, 1282, 1314, 1345, 1399, 1404, 1503, 1517, 1561, 1572, 1617, 1650, 1693, 3187, 3191, 3228, 3269, 3381, 3394], "ζ = 1/2": [39, 51, 91, 104, 117, 129, 142, 146, 168, 168, 182, 190, 203, 220, 246, 250, 281, 296, 303, 352, 355, 414, 414, 494, 530, 553, 579, 677, 697, 702, 718, 732, 734, 777, 779, 842, 860, 887, 933, 938, 969, 981, 1076, 1182, 1221, 1282, 1314, 1345, 1398, 1403, 1504, 1518, 1562, 1571, 1622, 1642, 1698, 3187, 3192, 3227, 3269, 3383, 3392]}, "(0, 0, ζ)": {"ζ = 0": [0, 0, 0, 103, 122, 139, 150, 155, 156, 180, 182, 189, 208, 235, 241, 278, 286, 289, 300, 338, 353, 408, 412, 492, 530, 552, 579, 684, 702, 702, 715, 718, 755, 778, 797, 840, 842, 897, 933, 936, 966, 985, 1081, 1182, 1219, 1283, 1314, 1355, 1403, 1414, 1503, 1518, 1560, 1572, 1614, 1657, 1683, 3187, 3188, 3229, 3235, 3379, 3409], "ζ = 1/4*": [23, 45, 84, 91, 121, 137, 146, 152, 164, 181, 187, 188, 205, 224, 240, 271, 284, 287, 308, 333, 353, 408, 412, 493, 527, 554, 583, 688, 699, 705, 714, 719, 751, 775, 794, 842, 850, 892, 931, 940, 965, 985, 1081, 1183, 1218, 1283, 1315, 1353, 1405, 1412, 1504, 1518, 1561, 1571, 1618, 1649, 1689, 3187, 3188, 3230, 3234, 3379, 3409], "ζ = 1/2": [35, 70, 77, 110, 122, 149, 150, 155, 170, 179, 180, 190, 200, 215, 229, 259, 286, 289, 316, 325, 354, 408, 410, 493, 524, 555, 586, 692, 701, 702, 713, 730, 736, 773, 792, 842, 860, 884, 931, 943, 965, 986, 1081, 1184, 1216, 1283, 1316, 1352, 1408, 1410, 1504, 1517, 1561, 1571, 1624, 1641, 1693, 3187, 3188, 3230, 3233, 3379, 3409]}}, "density_of_states": {"bin_width_cm-1": 200, "percent_of_modes": [19, 15, 10, 13, 11, 3, 7, 8, 5, 0, 0, 0, 0, 0, 0, 3, 5, 1]}, "mean_frequency_cm-1": 956, "mean_frequency_by_element_cm-1": {"Zn": 165, "C": 921, "O": 470, "N": 751, "H": 1678}, "debye_temperature_of_the_mean_frequency_K": 1835, "widest_gap_cm-1": 1470, "branch_groups": [{"branches": 21, "range_cm-1": [0, 364], "kinetic_energy_percent": {"O": 56, "C": 18, "Zn": 14}}, {"branches": 2, "range_cm-1": [399, 417], "kinetic_energy_percent": {"C": 42, "O": 38, "H": 14}}, {"branches": 1, "range_cm-1": [492, 499], "kinetic_energy_percent": {"N": 57, "C": 36}}, {"branches": 1, "range_cm-1": [523, 537], "kinetic_energy_percent": {"O": 60, "C": 27, "N": 11}}, {"branches": 1, "range_cm-1": [552, 556], "kinetic_energy_percent": {"O": 57, "C": 24, "N": 17}}, {"branches": 1, "range_cm-1": [578, 586], "kinetic_energy_percent": {"O": 48, "C": 29, "N": 17}}, {"branches": 6, "range_cm-1": [677, 757], "kinetic_energy_percent": {"H": 55, "C": 22, "N": 14}}, {"branches": 2, "range_cm-1": [770, 801], "kinetic_energy_percent": {"C": 52, "H": 28, "O": 16}}, {"branches": 2, "range_cm-1": [831, 864], "kinetic_energy_percent": {"C": 51, "O": 28, "H": 14}}, {"branches": 1, "range_cm-1": [883, 903], "kinetic_energy_percent": {"C": 38, "O": 30, "N": 18, "H": 15}}, {"branches": 2, "range_cm-1": [923, 943], "kinetic_energy_percent": {"H": 88}}, {"branches": 1, "range_cm-1": [964, 970], "kinetic_energy_percent": {"H": 59, "C": 40}}, {"branches": 1, "range_cm-1": [979, 987], "kinetic_energy_percent": {"H": 71, "C": 28}}, {"branches": 1, "range_cm-1": [1075, 1082], "kinetic_energy_percent": {"N": 45, "C": 30, "H": 25}}, {"branches": 1, "range_cm-1": [1182, 1185], "kinetic_energy_percent": {"C": 67, "O": 17, "N": 12}}, {"branches": 1, "range_cm-1": [1216, 1222], "kinetic_energy_percent": {"C": 52, "H": 31, "O": 16}}, {"branches": 1, "range_cm-1": [1281, 1285], "kinetic_energy_percent": {"C": 57, "N": 42}}, {"branches": 1, "range_cm-1": [1314, 1318], "kinetic_energy_percent": {"H": 76, "C": 14}}, {"branches": 1, "range_cm-1": [1341, 1359], "kinetic_energy_percent": {"C": 61, "N": 18, "O": 14}}, {"branches": 2, "range_cm-1": [1393, 1421], "kinetic_energy_percent": {"C": 67, "O": 26}}, {"branches": 1, "range_cm-1": [1502, 1505], "kinetic_energy_percent": {"C": 55, "H": 37}}, {"branches": 1, "range_cm-1": [1515, 1523], "kinetic_energy_percent": {"H": 82}}, {"branches": 1, "range_cm-1": [1560, 1563], "kinetic_energy_percent": {"C": 52, "N": 45}}, {"branches": 1, "range_cm-1": [1571, 1580], "kinetic_energy_percent": {"H": 92}}, {"branches": 1, "range_cm-1": [1612, 1624], "kinetic_energy_percent": {"C": 75}}, {"branches": 2, "range_cm-1": [1638, 1716], "kinetic_energy_percent": {"C": 69, "O": 24}}, {"branches": 2, "range_cm-1": [3186, 3193], "kinetic_energy_percent": {"H": 91}}, {"branches": 2, "range_cm-1": [3226, 3270], "kinetic_energy_percent": {"H": 94}}, {"branches": 2, "range_cm-1": [3379, 3450], "kinetic_energy_percent": {"H": 93}}], "zero_point_energy_meV_per_atom": 177.9, "vibrational_free_energy_meV_per_atom": {"50 K": 178, "100 K": 177, "200 K": 171, "298 K": 161, "600 K": 107, "1000 K": -4}, "vibrational_entropy_J_per_K_mol_atoms": {"50 K": 1.0, "100 K": 3.3, "200 K": 7.8, "298 K": 11.8, "600 K": 21.8, "1000 K": 31.5}, "isochoric_heat_capacity_J_per_K_mol_atoms": {"50 K": 2.0, "100 K": 4.8, "200 K": 8.6, "298 K": 11.4, "600 K": 17.1, "1000 K": 20.5}, "isochoric_specific_heat_at_298_K_J_per_g_K": 0.896, "mean_on_site_force_constant_N_per_m": {"Zn": 144, "C": 825, "O": 466, "N": 649, "H": 241}, "rms_displacement_along_one_axis_at_298_K_Å": {"Zn": 0.121, "C": 0.115, "O": 0.138, "N": 0.115, "H": 0.178}, "rms_displacement_along_one_axis_at_0_K_Å": {"Zn": 0.048, "C": 0.059, "O": 0.07, "N": 0.058, "H": 0.133}, "rms_displacement_by_axis_at_298_K_Å": {"Zn": {"a": 0.125, "b": 0.12, "c": 0.093}, "C": {"a": 0.114, "b": 0.108, "c": 0.097}, "O": {"a": 0.133, "b": 0.128, "c": 0.124}, "N": {"a": 0.117, "b": 0.111, "c": 0.088}, "H": {"a": 0.175, "b": 0.165, "c": 0.163}}}, "ground_state": {"method": "r²SCAN+rVV10", "program": "dft", "energy_above_hull_meV_per_atom": 150, "magnetic_order": "none"}, "notes_on_the_results": {"notes": ["For the interpolation, each force constant, apart from the dipoles' part, which is summed by Ewald's method, is shared among its pair's periodic images, with weights that fall as the seventh power of their distance, and the shares are then adjusted to meet Born and Huang's conditions of rotational invariance and zero stress. That leaves the modes at the superlattice's own wavevectors as they were calculated.", "The zone's boundary is listed only where a wave doubles the cell. The softest mode there has 44% of its kinetic energy on Zn and 39% on O.", "The displacements are rough, since they rest on long waves that slide layers, chains or molecules past one another.", "The dispersion's lines are in the reciprocal axes of the conventional cell, and run from Γ up to the wave that doubles the primitive cell. A point with * is interpolated, which is least sure for the lowest branches, and can make a real mode imaginary, or an imaginary one real. At ζ = 0 the longitudinal modes have their shift for that direction. On a superlattice under 10 Å across, a low mode with * can be off by half or more, as one was in our test of HfVGe.", "The remaining notes are on the crystal's structure and ground state.", "Its volume ends 6% smaller than in the measured structure from which it began. The calculation leaves out thermal and zero-point expansion."]}, "run_times": {"this_property": ["r²SCAN+rVV10 single point, 298 runs: from 8 s (21 atoms, 144 k-points) to 23 s (42 atoms, 72 k-points) on 16 vCPUs, summing to 79 min.", "r²SCAN DFPT permittivity and Born charges with their ground state (21 atoms, 96 k-points, further k-points of its own for the field's response): 17 s on 16 vCPUs (AMD EPYC).", "phonopy, phonon spectrum and thermal properties from given force constants (21 atoms): 11 s on 4 vCPUs (AMD EPYC).", "phonopy, phonon spectrum and thermal properties from given force constants (21 atoms): 2.6 min on 1 vCPU (Intel Xeon).", "phonopy, phonon density of states from given force constants (21 atoms): 59 s on 1 vCPU (Intel Xeon).", "phonopy, phonon dispersion from given force constants (21 atoms): 1 s on 1 vCPU (Intel Xeon).", "Together these used 21 vCPU-hours."]}}